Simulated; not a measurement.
{"formula": "Cu2CdSiS4", "space_group": "Pmn2_1", "property": "relaxed structure and ground state", "method": {"name": "r²SCAN-L", "program": "VASP 6.6.1", "in_general": "The crystal is relaxed with density functional theory in VASP, a plane-wave PAW code, using r²SCAN-L, a meta-GGA functional that takes the density's Laplacian in place of the orbitals' kinetic energy, with spin. DFT starts from a learned potential's guess (PET-MAD or PET-OMat) where that lies near the starting structure, and from the starting structure too where the guess goes far. A few collinear magnetic orders are tried wherever a moment survives, and the relaxation keeps the starting symmetry unless such an order lowers it. All this is at 0 K, for perfectly ordered crystals, without zero-point energy, spin–orbit coupling, a Hubbard U or long-range dispersion forces. VASP gives the energies, forces and stresses, and our own optimiser moves the atoms and the cell, with the stress corrected for the finite cutoff. With moments it converges badly in VASP at these settings. In our tests on 16 small magnets a tenth of its runs failed, and only four crystals had a result after four or more hours on 16 CPUs. Four elements that it doesn't take here converged in it to energies that seem too low by over 0.1 eV per atom, and a compound could do the same.", "caveats": ["In our tests this functional took one or more elements, which it isn't run on, to energies that seem too low by over 0.1 eV per atom. A compound could do the same."]}, "structure": {"cell": {"a": 7.641, "b": 6.449, "c": 6.251}, "sites": [["Cu", "4b", 0.2478, 0.1766, 0], ["Cd", "2a", 0, 0.3471, 0.4971], ["Si", "2a", 0, 0.6816, 0.994], ["S", "2a", 0, 0.3604, 0.9049], ["S", "2a", 0, 0.7094, 0.3356], ["S", "4b", 0.2232, 0.8403, 0.8666]], "relaxed_in": "r²SCAN-L", "starting_structure": "a calculated one from the Materials Project", "before_relaxation": {"space_group": "Pmn2_1", "cell": {"a": 7.661, "b": 6.495, "c": 6.284}, "sites": [["Cu", "4b", 0.2482, 0.1756, 0], ["Cd", "2a", 0, 0.349, 0.497], ["Si", "2a", 0, 0.6812, 0.993], ["S", "2a", 0, 0.3594, 0.9047], ["S", "2a", 0, 0.7099, 0.3356], ["S", "4b", 0.2239, 0.8411, 0.8655]]}}, "values": {"volume_Å3_per_atom": 19.25, "density_g_per_cm3": 4.27, "formation_energy_eV_per_atom": -0.599, "band_gap_eV": 1.2, "least_direct_gap_eV": 1.2, "magnetic_order": "none"}, "notes_on_the_results": {"notes": ["Relaxed Cu₂CdSiS₄: space group Pmn2_1, 16 atoms in the primitive cell, 19.25 Å³ per atom, 4.27 g/cm³", "Neighbours: Cu has 4 S (1 at 2.30, 2 at 2.31 and 1 at 2.33 Å) [CuS₄ tetrahedron, angles 102 to 114°]. Cd has 4 S (2 at 2.55 and 2 at 2.57 Å) [CdS₄ tetrahedron]. Si has 4 S (3 at 2.14 and 1 at 2.15 Å) [SiS₄ tetrahedron]. S1 has 1 Si at 2.15 Å, 2 Cu at 2.31 Å and 1 Cd at 2.55 Å. S2 has 1 Si at 2.14 Å, 2 Cu at 2.30 Å and 1 Cd at 2.55 Å. S3 has 1 Si at 2.14 Å, 2 Cu at 2.31 and 2.33 Å and 1 Cd at 2.57 Å. The shortest Cu–Cd distance is 3.63 Å, Cu–Si 3.71 Å, Cd–Si 3.78 Å and Cu–Cu 3.79 Å.", "Formation energy: −0.599 eV per atom, from fcc Cu (space group Fm-3m), hcp Cd (space group P6_3/mmc), Si (space group Fd-3m) and orthorhombic S₈ (space group Fddd).", "Magnetism: no moments survive from a start with parallel spins.", "Band gap (r²SCAN-L): 1.20 eV, direct, at Γ."]}, "run_times": {"this_calculation": ["VASP, r²SCAN-L single point (16 atoms, 3×3×3 k-mesh, spin-polarised, light settings): 4.8 min on 4 vCPUs (AMD EPYC).", "VASP, r²SCAN-L single point (16 atoms, 72 k-points): 2.1 min on 16 vCPUs (AMD EPYC).", "The learned potential PET-OMat, finite-difference Hessian to precondition DFT's relaxation (16 atoms): 9 s on 4 vCPUs (Intel Xeon).", "VASP, r²SCAN-L relaxation (16 atoms, 3×3×3 k-mesh, 3 steps): 5.0 min on 16 vCPUs (AMD EPYC).", "VASP, r²SCAN-L single point with band energies (16 atoms, 36 k-points, bands at 76 k-points): 5.8 min on 16 vCPUs (Intel Xeon).", "Together these used 3.8 vCPU-hours."]}}